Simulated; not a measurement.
{"series": "GaN with 12 X on cation sites and 12 Si on cation sites, in a cell of 48 formula units, stress-free", "what_changes": "the element X", "about": "These values are gathered from the members' own records, and the series may have further members that aren't given here. A pair of members is compared in the methods that have both. The methods disagree on it if two put it in opposite orders, each by more than any stated margin, and it's otherwise too close to tell if one is within that margin. Signs are counted likewise. A percentage is null where the mean size is within the margin. Agreement between methods doesn't show that they're right.", "quantities": [{"quantity": "the rock salt phase's energy over the wurtzite phase's, in meV per formula unit", "methods_and_checks": ["DFT, from structures that the learned potential PET-MAD proposed. Each semilocal functional has its own relaxations, and any other method is a single point on those of r²SCAN+rVV10. Rock salt's cations are always quasi-random. The nearest checks against measurements follow, for r²SCAN+rVV10. The dopant's share past which rock salt is lower than wurtzite, against where it first appears in films: 33% off on 4 values (mark 25%). This missed our marks. It's 49% against 35 to 40% in AlScN, 37% against 58% in ZnMgO, and 19% against 30% in AlCrN."], "members": [{"member": "Mg", "r²SCAN+rVV10": 593.3, "r²SCAN": 639.2, "PBEsol": 520.9, "LDA": 521.1, "HSE06": 625.1}, {"member": "Ca", "note": "No value, as the rock salt phase distorted past our own limit of 0.40 Å rms."}, {"member": "Zn", "r²SCAN+rVV10": 802.3, "r²SCAN": 848.1, "PBEsol": 735.1, "LDA": 752.8, "HSE06": 831.5}, {"member": "Be", "note": "Its own record lists a doubt. In r²SCAN, the rock salt phase distorted past our own limit of 0.40 Å rms.", "r²SCAN+rVV10": 863.1, "PBEsol": 777.7, "LDA": 792.2, "HSE06": 870.1}, {"member": "Sr", "note": "No value, as the rock salt phase distorted past our own limit of 0.40 Å rms."}], "agreement": {"margin": 2.0, "all methods": {"on_each_member's_sign": {"agree": 3, "disagree": 0}, "on_each_pair's_order": {"agree": 3, "disagree": 0}}, "PBEsol against r²SCAN+rVV10": {"on_each_member's_sign": {"agree": 3, "disagree": 0}, "on_each_pair's_order": {"agree": 3, "disagree": 0}, "mean_difference": -75.0, "mean_absolute_difference_as_percent_of_the_mean_size": 10.0, "mean_absolute_difference_in_changes_between_members_as_percent_of_their_mean_size": 6.7}, "LDA against r²SCAN+rVV10": {"on_each_member's_sign": {"agree": 3, "disagree": 0}, "on_each_pair's_order": {"agree": 3, "disagree": 0}, "mean_difference": -64.2, "mean_absolute_difference_as_percent_of_the_mean_size": 8.5, "mean_absolute_difference_in_changes_between_members_as_percent_of_their_mean_size": 8.4}, "HSE06 against r²SCAN+rVV10": {"on_each_member's_sign": {"agree": 3, "disagree": 0}, "on_each_pair's_order": {"agree": 3, "disagree": 0}, "mean_difference": 22.7, "mean_absolute_difference_as_percent_of_the_mean_size": 3.0, "mean_absolute_difference_in_changes_between_members_as_percent_of_their_mean_size": 9.2}, "r²SCAN against r²SCAN+rVV10": {"on_each_member's_sign": {"agree": 2, "disagree": 0}, "on_each_pair's_order": {"agree": 1, "disagree": 0}, "mean_difference": 45.9, "mean_absolute_difference_as_percent_of_the_mean_size": 6.6, "mean_absolute_difference_in_changes_between_members_as_percent_of_their_mean_size": 0.0}}}, {"quantity": "the wurtzite phase's gap, in eV", "methods_and_checks": ["DFT, from structures that the learned potential PET-MAD proposed. Each semilocal functional has its own relaxations, and any other method is a single point on those of r²SCAN+rVV10. The gap counts a defect's level. The nearest checks against measurements follow. The HSE06 gap, against AlScN, AlBN, AlYN and ZnMgO films: 12% off on 13 values (mark 10%); the changes are 39% off; 7 of 8 go the right way. This missed our marks."], "members": [{"member": "Mg", "r²SCAN+rVV10": 2.34, "r²SCAN": 2.33, "PBEsol": 1.82, "LDA": 2.04, "HSE06": 3.24}, {"member": "Ca", "r²SCAN+rVV10": 1.79, "r²SCAN": 1.79, "PBEsol": 1.37, "LDA": 1.55, "HSE06": 2.65}, {"member": "Zn", "r²SCAN+rVV10": 1.75, "r²SCAN": 1.75, "PBEsol": 1.31, "LDA": 1.52, "HSE06": 2.73}, {"member": "Be", "r²SCAN+rVV10": 3.18, "r²SCAN": 3.18, "PBEsol": 2.63, "LDA": 2.85, "HSE06": 4.08}, {"member": "Sr", "r²SCAN+rVV10": 1.17, "r²SCAN": 1.17, "PBEsol": 0.81, "LDA": 0.95, "HSE06": 2.0}], "agreement": {"margin": 0.03, "all methods": {"on_each_member's_sign": {"agree": 5, "disagree": 0}, "on_each_pair's_order": {"agree": 9, "disagree": 1}}, "r²SCAN against r²SCAN+rVV10": {"on_each_member's_sign": {"agree": 5, "disagree": 0}, "on_each_pair's_order": {"agree": 10, "disagree": 0}, "mean_difference": -0.002, "mean_absolute_difference_as_percent_of_the_mean_size": 0.1, "mean_absolute_difference_in_changes_between_members_as_percent_of_their_mean_size": 0.4}, "PBEsol against r²SCAN+rVV10": {"on_each_member's_sign": {"agree": 5, "disagree": 0}, "on_each_pair's_order": {"agree": 10, "disagree": 0}, "mean_difference": -0.458, "mean_absolute_difference_as_percent_of_the_mean_size": 22.4, "mean_absolute_difference_in_changes_between_members_as_percent_of_their_mean_size": 10.4}, "LDA against r²SCAN+rVV10": {"on_each_member's_sign": {"agree": 5, "disagree": 0}, "on_each_pair's_order": {"agree": 9, "disagree": 0, "too_close_to_tell": 1}, "mean_difference": -0.264, "mean_absolute_difference_as_percent_of_the_mean_size": 12.9, "mean_absolute_difference_in_changes_between_members_as_percent_of_their_mean_size": 6.3}, "HSE06 against r²SCAN+rVV10": {"on_each_member's_sign": {"agree": 5, "disagree": 0}, "on_each_pair's_order": {"agree": 9, "disagree": 1}, "mean_difference": 0.894, "mean_absolute_difference_as_percent_of_the_mean_size": 43.7, "mean_absolute_difference_in_changes_between_members_as_percent_of_their_mean_size": 7.4}}}, {"quantity": "the barrier to uniform reversal by the layered hexagonal structure, in meV per formula unit", "methods_and_checks": ["DFT, from structures that the learned potential PET-MAD proposed. Each semilocal functional has its own relaxations, and any other method is a single point on those of r²SCAN+rVV10. A barrier is its top over the starting state, so it leaves out the larger climb from any lower structure on the way. Barriers have no measured values. The nearest checks against measurements follow, for r²SCAN+rVV10. The steepest slope of a uniform reversal's energy against its polarisation, in stress-free cells, against alloy films' coercive fields: 4.0 times as large on 9 values (mark 50%). This missed our marks. In clamped AlScN it's 6 times. Films switch by nuclei and moving walls. That slope's relative changes, against those of coercive fields: the changes are 39% off; 12 of 14 go the right way. This met our marks."], "members": [{"member": "Mg", "r²SCAN+rVV10": 405.6, "r²SCAN": 414.6, "PBEsol": 370.9, "LDA": 377.4, "HSE06": 410.3}, {"member": "Ca", "r²SCAN+rVV10": 360.1, "r²SCAN": 362.1, "PBEsol": 328.4, "LDA": 334.4, "HSE06": 362.0}, {"member": "Zn", "r²SCAN+rVV10": 495.5, "r²SCAN": 500.9, "PBEsol": 458.0, "LDA": 473.2, "HSE06": 496.1}, {"member": "Be", "r²SCAN+rVV10": 487.5, "r²SCAN": 486.5, "PBEsol": 456.9, "LDA": 471.6, "HSE06": 484.0}, {"member": "Sr", "r²SCAN+rVV10": 362.6, "r²SCAN": 359.8, "PBEsol": 328.3, "LDA": 342.2, "HSE06": 361.0}], "agreement": {"margin": 2.0, "all methods": {"on_each_member's_sign": {"agree": 5, "disagree": 0}, "on_each_pair's_order": {"agree": 8, "disagree": 1, "too_close_to_tell": 1}}, "r²SCAN against r²SCAN+rVV10": {"on_each_member's_sign": {"agree": 5, "disagree": 0}, "on_each_pair's_order": {"agree": 9, "disagree": 1}, "mean_difference": 2.52, "mean_absolute_difference_as_percent_of_the_mean_size": 1.0, "mean_absolute_difference_in_changes_between_members_as_percent_of_their_mean_size": 7.6}, "PBEsol against r²SCAN+rVV10": {"on_each_member's_sign": {"agree": 5, "disagree": 0}, "on_each_pair's_order": {"agree": 8, "disagree": 0, "too_close_to_tell": 2}, "mean_difference": -33.8, "mean_absolute_difference_as_percent_of_the_mean_size": 8.0, "mean_absolute_difference_in_changes_between_members_as_percent_of_their_mean_size": 4.2}, "LDA against r²SCAN+rVV10": {"on_each_member's_sign": {"agree": 5, "disagree": 0}, "on_each_pair's_order": {"agree": 9, "disagree": 0, "too_close_to_tell": 1}, "mean_difference": -22.5, "mean_absolute_difference_as_percent_of_the_mean_size": 5.3, "mean_absolute_difference_in_changes_between_members_as_percent_of_their_mean_size": 7.6}, "HSE06 against r²SCAN+rVV10": {"on_each_member's_sign": {"agree": 5, "disagree": 0}, "on_each_pair's_order": {"agree": 9, "disagree": 0, "too_close_to_tell": 1}, "mean_difference": 0.42, "mean_absolute_difference_as_percent_of_the_mean_size": 0.6, "mean_absolute_difference_in_changes_between_members_as_percent_of_their_mean_size": 5.0}}}, {"quantity": "the barrier on the lowest free path found, in meV per formula unit", "methods_and_checks": ["DFT, from structures that the learned potential PET-MAD proposed. Each semilocal functional has its own relaxations, and any other method is a single point on those of r²SCAN+rVV10. A barrier is its top over the starting state, so it leaves out the larger climb from any lower structure on the way. On a free path the rows of atoms needn't reverse in step, so its barrier depends on the cell's size. The main method is r²SCAN+rVV10. The other methods have only the saddle that is highest in the main one. Barriers have no measured values. The nearest checks against measurements follow, for r²SCAN+rVV10. The steepest slope of a uniform reversal's energy against its polarisation, in stress-free cells, against alloy films' coercive fields: 4.0 times as large on 9 values (mark 50%). This missed our marks. In clamped AlScN it's 6 times. Films switch by nuclei and moving walls. That slope's relative changes, against those of coercive fields: the changes are 39% off; 12 of 14 go the right way. This met our marks."], "members": [{"member": "Mg", "r²SCAN+rVV10": 109.6, "r²SCAN": 105.3, "PBEsol": 103.5, "LDA": 108.8, "HSE06": 104.1}, {"member": "Ca", "r²SCAN+rVV10": 57.9, "r²SCAN": 53.9, "PBEsol": 54.3, "LDA": 58.7, "HSE06": 51.9}, {"member": "Zn", "r²SCAN+rVV10": 111.8, "r²SCAN": 106.4, "PBEsol": 104.4, "LDA": 110.8, "HSE06": 103.9}, {"member": "Be", "r²SCAN+rVV10": 96.1, "r²SCAN": 90.6, "PBEsol": 92.3, "LDA": 98.4, "HSE06": 88.8}, {"member": "Sr", "note": "Its own record lists a doubt. r²SCAN+rVV10 found no saddle near the free path's top, which was only relaxed across PET-MAD's path, and wasn't relaxed in other functionals. The free path's top lies at 3.71 eV a cell in PET-MAD and 1.17 in r²SCAN+rVV10, where an atom has moved 1.82 Å from the path. So the search is a poor guide here, and it wasn't tested that this saddle still joins the two states.", "r²SCAN+rVV10": 24.4, "HSE06": 17.9}], "agreement": {"margin": 2.0, "all methods": {"on_each_member's_sign": {"agree": 5, "disagree": 0}, "on_each_pair's_order": {"agree": 9, "disagree": 0, "too_close_to_tell": 1}}, "HSE06 against r²SCAN+rVV10": {"on_each_member's_sign": {"agree": 5, "disagree": 0}, "on_each_pair's_order": {"agree": 9, "disagree": 0, "too_close_to_tell": 1}, "mean_difference": -6.64, "mean_absolute_difference_as_percent_of_the_mean_size": 8.3, "mean_absolute_difference_in_changes_between_members_as_percent_of_their_mean_size": 2.7}, "r²SCAN against r²SCAN+rVV10": {"on_each_member's_sign": {"agree": 4, "disagree": 0}, "on_each_pair's_order": {"agree": 5, "disagree": 0, "too_close_to_tell": 1}, "mean_difference": -4.8, "mean_absolute_difference_as_percent_of_the_mean_size": 5.1, "mean_absolute_difference_in_changes_between_members_as_percent_of_their_mean_size": 3.2}, "PBEsol against r²SCAN+rVV10": {"on_each_member's_sign": {"agree": 4, "disagree": 0}, "on_each_pair's_order": {"agree": 5, "disagree": 0, "too_close_to_tell": 1}, "mean_difference": -5.22, "mean_absolute_difference_as_percent_of_the_mean_size": 5.6, "mean_absolute_difference_in_changes_between_members_as_percent_of_their_mean_size": 7.8}, "LDA against r²SCAN+rVV10": {"on_each_member's_sign": {"agree": 4, "disagree": 0}, "on_each_pair's_order": {"agree": 5, "disagree": 0, "too_close_to_tell": 1}, "mean_difference": 0.325, "mean_absolute_difference_as_percent_of_the_mean_size": 1.3, "mean_absolute_difference_in_changes_between_members_as_percent_of_their_mean_size": 6.6}}}, {"quantity": "the polarisation that reverses by the layered hexagonal structure, in μC/cm²", "methods_and_checks": ["DFT, from structures that the learned potential PET-MAD proposed. Each semilocal functional has its own relaxations, and any other method is a single point on those of r²SCAN+rVV10. The nearest checks against measurements follow, for r²SCAN+rVV10. The polarisation, against the remanent one of AlScN, AlBN, AlYN, AlGdN, GaScN and ZnMgO films: 7% off on 15 values (mark 10%); the changes are 37% off; 6 of 6 go the right way. This met our marks."], "members": [{"member": "Mg", "r²SCAN+rVV10": 133.7, "r²SCAN": 133.2, "PBEsol": 133.1, "LDA": 135.7}, {"member": "Ca", "r²SCAN+rVV10": 121.0, "r²SCAN": 119.9, "PBEsol": 121.0, "LDA": 123.4}, {"member": "Zn", "r²SCAN+rVV10": 138.7, "r²SCAN": 138.0, "PBEsol": 138.4, "LDA": 141.3}, {"member": "Be", "r²SCAN+rVV10": 147.1, "r²SCAN": 146.5, "PBEsol": 146.8, "LDA": 149.5}, {"member": "Sr", "r²SCAN+rVV10": 120.0, "r²SCAN": 119.3, "PBEsol": 119.2, "LDA": 121.4}], "agreement": {"margin": 0.3, "all methods": {"on_each_member's_sign": {"agree": 5, "disagree": 0}, "on_each_pair's_order": {"agree": 10, "disagree": 0}}, "r²SCAN against r²SCAN+rVV10": {"on_each_member's_sign": {"agree": 5, "disagree": 0}, "on_each_pair's_order": {"agree": 10, "disagree": 0}, "mean_difference": -0.72, "mean_absolute_difference_as_percent_of_the_mean_size": 0.5, "mean_absolute_difference_in_changes_between_members_as_percent_of_their_mean_size": 1.8}, "PBEsol against r²SCAN+rVV10": {"on_each_member's_sign": {"agree": 5, "disagree": 0}, "on_each_pair's_order": {"agree": 10, "disagree": 0}, "mean_difference": -0.4, "mean_absolute_difference_as_percent_of_the_mean_size": 0.3, "mean_absolute_difference_in_changes_between_members_as_percent_of_their_mean_size": 2.6}, "LDA against r²SCAN+rVV10": {"on_each_member's_sign": {"agree": 5, "disagree": 0}, "on_each_pair's_order": {"agree": 10, "disagree": 0}, "mean_difference": 2.16, "mean_absolute_difference_as_percent_of_the_mean_size": 1.6, "mean_absolute_difference_in_changes_between_members_as_percent_of_their_mean_size": 3.9}}}]}